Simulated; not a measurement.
{"formula": "Sr6ZrO8", "space_group": "Fm-3m", "property": "quasiparticle band gap", "method": {"name": "G₀W₀ from r²SCAN, without phonons or spin–orbit coupling, but for the values that name the coupling", "program": "dft", "known_error": "In our tests on 47 oxides of early transition metals, G₀W₀ from r²SCAN was nearly always too wide: by 0.3 eV on average against ten band gaps, and by 1.2 against 37 edges of absorption. With Ti, V or Cr that is probably partly because our basis is incomplete."}, "notes": ["For the gap with spin–orbit coupling, each band edge is moved as the coupling moves it in r²SCAN.", "Excitons absorb light below this gap: by some tens of meV in a covalent semiconductor, by up to several tenths of an eV in an oxide, and by 1 to 4 eV where molecular ions or separate groups, such as NO₂⁻ or VO₄³⁻, hold them.", "The DFT code gives the quasiparticle levels, and our own scripts extrapolate them in plane waves and k-points and interpolate them onto a denser mesh of k-points."], "caution": "Some of these results are doubtful; see the notes after them.", "structure": {"cell": {"a": 10.145}, "sites": [["Sr", "24d", 0, 0.25, 0.25], ["Zr", "4a", 0, 0, 0], ["O", "8c", 0.25, 0.25, 0.25], ["O", "24e", 0.211, 0, 0]], "relaxed_in": "r²SCAN", "starting_structure": "a calculated one from the Alexandria database"}, "values": {"band_gap_eV": 5.94, "gap_type": "direct, or nearly so", "valence_top_at": "Γ", "conduction_bottom_at": "Γ", "least_direct_gap_eV": 5.94, "numerical_error_eV": 0.09, "quasiparticle_weight_at_valence_top": 0.76, "quasiparticle_weight_at_conduction_bottom": 0.85, "gap_between_the_same_states_in_r²SCAN_eV": 4.33, "gap_between_the_same_states_with_bare_exchange_eV": 13.0, "band_gap_with_spin_orbit_eV": 5.93, "least_direct_gap_with_spin_orbit_eV": 5.93}, "ground_state": {"method": "r²SCAN", "program": "dft", "energy_above_hull_meV_per_atom": 19, "band_gap_eV": 4.33, "magnetic_order": "none"}, "notes_on_the_results": {"notes": ["Other k-points, in another valley or along a flat band, lie so near an edge in energy that whether the gap is direct is too close to tell. Taken at face value, the valence band is about as high at X as at Γ.", "In r²SCAN the valence-band top is at X, where G₀W₀'s band is too near its own top to tell which is higher.", "On 16 k-points, with the screening and the empty bands cut off at 100 eV, G₀W₀'s gap is an unconverged 5.36 eV. Extrapolating the mesh, from 8 and 16 points, changes that by +0.01 eV. Extrapolating the basis, by runs with harder PAW files and cutoffs of up to 260 eV on a coarser mesh, and by a remainder that is fitted to higher cutoffs in small cells, changes it by +0.56 eV. The numerical error is about ±0.09 eV, mostly from the basis.", "Spin–orbit coupling changes r²SCAN's gap by under 0.02 eV."]}, "run_times": {"this_property": ["G₀W₀@r²SCAN quasiparticle energies with their ground state, 5 runs (15 atoms): from 13 s (4 k-points, 653 bands, 100 eV screening cutoff) to 39 s (4 k-points, 1,316 bands, 165 eV screening cutoff) on 4 vCPUs (AMD EPYC), summing to 1.9 min.", "G₀W₀@r²SCAN quasiparticle energies with their ground state (15 atoms, 4 k-points, 2,545 bands, 260 eV screening cutoff): 51 s on 16 vCPUs (AMD EPYC).", "r²SCAN single point with band energies (15 atoms, 4×4×4 k-mesh, bands at 1 k-point): 7 s on 4 vCPUs (AMD EPYC).", "r²SCAN+SOC single point with band energies (15 atoms, 4×4×4 k-mesh, with a search for the band edges over many further k-points): 15 s on 16 vCPUs (AMD EPYC).", "Together these used 26 vCPU-minutes."]}}